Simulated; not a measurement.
{"formula": "MnAuO3", "space_group": "P2_1/m", "property": "refractive index and optical absorption", "method": {"name": "r²SCAN+U by independent particles, moved to HSE06's gap, without excitons, local fields, phonons or spin–orbit coupling", "program": "dft", "known_error": "We have no test on magnets, and in our tests on 54 other crystals with direct gaps over 1.2 eV, it missed the refractive index measured below the gap by 3% on average."}, "notes": ["In a magnet one shift for all transitions is crude, and those within an ion's own shell, which colour many such crystals, are missing. If p, d or f levels of Au form a band edge, spin–orbit coupling mixes them, which can brighten a weak or forbidden transition, though not one that parity forbids, and can shrink the spread between polarisations.", "The onsets share the error of HSE06's gap. In our tests on 44 magnetic insulators of 3d metals, HSE06 missed the measured gap, mostly an edge of absorption, by 0.7 eV on average, and was usually too wide.", "The remaining notes are on the crystal's structure and ground state.", "In our tests on oxides, the gap in r²SCAN with a U missed measured ones by 0.5 eV on average, and was about as often too wide as too narrow.", "r²SCAN+U can choose the wrong magnetic order, or give one to a crystal that really has none."], "values": {"refractive_index_at_long_wavelengths": 2.35, "electronic_permittivity": 5.52, "refractive_index_at_589_nm": 2.47, "refractive_index_at_589_nm_by_polarisation": {"at 41° from a": 2.19, "at 48° from c": 2.6, "along b": 2.61}, "birefringence_at_long_wavelengths": 0.373, "birefringence_at_589_nm": 0.422, "abbe_number": 13, "onset_of_direct_absorption_at_1_per_μm_eV": 3.01, "onset_above_band_gap_eV": 0.24, "onset_of_direct_absorption_at_10_per_μm_eV": 3.63, "direct_absorption_at_589_nm_per_μm": 0, "efficiency_of_an_ideal_solar_cell_0.5_μm_thick_by_direct_absorption_percent": 4.3}, "structure": {"cell": {"a": 4.47, "b": 5.939, "c": 4.942, "beta": 97.15}, "sites": [["Mn", "2e", 0.4692, 0.25, 0.5297], ["Au", "2a", 0, 0, 0], ["O", "2e", 0.249, 0.25, 0.8805], ["O", "4f", 0.2681, 0.5047, 0.3501]], "relaxed_in": "r²SCAN+U (U = 1.7 eV on Mn)", "starting_structure": "a calculated one from the Alexandria database"}, "ground_state": {"method": "r²SCAN+U", "program": "dft", "energy_above_hull_meV_per_atom": 72, "magnetic_order": "antiferromagnetic"}, "notes_on_the_results": {"notes": ["Every transition is moved up by 1.42 eV, which makes the least direct gap 2.89 eV, as in HSE06. The band gap in HSE06 is 2.77 eV, and without phonons nothing is absorbed between the two.", "The transition across r²SCAN+U's least direct gap is forbidden or nearly so: its Kane energy 2|p|²/m is under 0.01 eV. The first transition at that point whose mean Kane energy is 1 eV or more lies 2.33 eV higher.", "Some polarisation reaches 1 per μm at 2.99 eV, and at 3.09 eV all of them do, a spread of 0.10 eV. The first polarisation lies along b and the last at 27° from c, 90° apart.", "Up to 10 eV, the mean ε₂, smoothed, has a peak of 7.2 at 5.9 eV.", "Sunlight (AM1.5G) offers 3.3 mA/cm² above the band gap of 2.77 eV, of which a film 500 nm thick on a mirror, with no reflection at its front, absorbs 1.9 by direct transitions. With only the radiative loss of a perfect absorber with that gap, a film's efficiency would be 4.3%."]}, "run_times": {"this_property": ["HSE06 single point with band energies (20 atoms, 30 k-points, bands at 11 k-points, spin-polarised): 61 s on 16 vCPUs (AMD EPYC).", "r²SCAN+U single point with independent-particle optics, 2 runs (20 atoms, 160 k-points, spin-polarised): 45 s (1 k-point for the optics, 46 empty bands) and 24 min (78 empty bands) on 16 vCPUs (AMD EPYC).", "Together these used 6.8 vCPU-hours."]}}